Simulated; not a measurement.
{"formula": "Cs3VO(CO3)(O2)2", "space_group": "Cm", "property": "Bader charges", "method": {"name": "r²SCAN, with Bader's analysis of the density", "program": "our DFT code", "known_error": "In our tests on over 100 crystals, our DFT code's and VASP's mean charges of an element differed by 0.01 e in the median, and by about 0.3 e at most, in perchlorates, where our DFT code's match a calculation with all the electrons."}, "notes": ["Sites are numbered by element in the order of the structure's list, and are given only where an element's atoms differ by 0.05 e or more.", "A Bader charge is not an oxidation state: in a salt it's usually smaller, and in an alloy it also counts how the atoms share the space.", "Our own script averages the atoms' charges, and gives any maximum of the density on a bond between two like atoms of a non-metal or metalloid to those atoms.", "The remaining notes are on the crystal's structure and ground state.", "In a chromate or an alkali metal's vanadate, the gap in r²SCAN can be too wide, as four were by 15 to 23% in our tests."], "structure": {"cell": {"a": 9.45, "b": 10.113, "c": 6.18, "beta": 123.3}, "sites": [["Cs", "2a", 0, 0, 0], ["Cs", "4b", 0.0321, 0.2808, 0.5468], ["V", "2a", 0.4038, 0, 0.9144], ["C", "2a", 0.7264, 0, 0.2418], ["O", "2a", 0.3001, 0, 0.6001], ["O", "2a", 0.634, 0, 0.3353], ["O", "2a", 0.6404, 0, 0.9857], ["O", "2a", 0.8855, 0, 0.3765], ["O", "4b", 0.2978, 0.127, -0.003], ["O", "4b", 0.4258, 0.1896, 0.9728]], "relaxed_in": "r²SCAN", "starting_structure": "a measured one from the Crystallography Open Database"}, "values": {"mean_charges_e": {"Cs": 0.9, "V": 2.22, "C": 2.33, "O": -0.91}, "charges_of_unlike_sites_e": {"O1": -0.93, "O2": -1.32, "O3": -1.25, "O4": -1.33, "O5": -0.61, "O6": -0.61}, "mean_basin_volumes_Å3": {"Cs": 35.8, "V": 6.5, "C": 3.6, "O": 15.8}}, "ground_state": {"method": "r²SCAN", "program": "our DFT code", "energy_above_hull_meV_per_atom": 48, "magnetic_order": "none"}, "run_times": {"this_property": ["Our DFT code, r²SCAN single point with Bader charges (13 atoms, 150 k-points): 34 s on 4 vCPUs (AMD EPYC)."]}}